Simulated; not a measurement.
{"formula": "ZrO2", "space_group": "P2_1/c", "property": "a dopant's or impurity's charge states, levels and formation energy", "of": {"defect": "Si on Zr's site"}, "series": ["Guests on Zr's site in ZrO2 (P2_1/c)", "Si on Zr's site in different crystals"], "results": {"r²SCAN": {"method": {"name": "r²SCAN supercell at one k-point, searched from several starting structures in PBEsol, corrected for its size, and set against HSE06's band edges, with the energies of the states that are stable or nearly so from a larger supercell of 144 atoms", "program": "VASP 6.6.1 for the supercells and the alignment of the band edges, and our DFT code for the host's permittivities, gap in HSE06 and competing phases, with our own scripts for the search, the relaxations and the size correction", "known_error": "As it's run here, against 16 measured levels of s and p elements on a site (12 in Si or Ge), this method was 0.09 eV off on average, or 7% of the gap (34% at worst), where guessing mid-gap is 31% off. That passed our mark. It gave no value for 2 more. The tests of the method as it's run here weren't blind: the calculation, and our rules for which values count, were refined after results on those cases had been seen, though nothing was fitted to them. Formation energies were checked only for 8 interstitial 3d metals in Si, and were 0.43 eV (16%) from measured ones on average, and mostly too low.", "formation_energies": "They are VASP's, all lowered by 0.04 eV, which is our DFT code's difference from it on single points at a charge of 0, each with its own elements. That is because VASP's PAW files here are lighter."}, "values": {"host_band_gap_in_HSE06_eV": 5.21, "stable_charges": [0, -1, -2], "further_charges_may_be_stable": true, "transition_levels": [{"charges": "0/-1", "above_valence_band_eV": 4.62, "below_conduction_band_eV": 0.58}, {"charges": "-1/-2", "above_valence_band_eV": 4.88, "below_conduction_band_eV": 0.33}], "formation_energy_with_fermi_level_at_valence_band_top_eV": {"0": 2.71, "-1": 7.33, "-2": 12.21}, "formation_energy_with_fermi_level_in_mid_gap_eV": 2.71, "growth_for_these_energies": {"favours_the_defect": "most", "chemical_potentials_from_elements_at_0_K_eV": {"Si": -7.11, "Zr": -9.04}, "in_equilibrium_with": ["solid ZrSiO₄ from the Materials Project"]}, "unpaired_electrons": {"0": 0, "-1": 1, "-2": 0}}, "bader_charges": {"method": "Bader's partition of r²SCAN's density in our DFT code, on VASP's structures and spins, in units of e. They are usually much smaller than formal charges.", "by_the_cell's_charge": {"+4": {"guest": 3.31, "atom_that_it_replaces": 2.69, "nearest_neighbours": [{"element": "O", "count": 5, "mean_charge": -1.36, "in_the_perfect_crystal": -1.35}]}, "+3": {"guest": 3.31, "atom_that_it_replaces": 2.69, "nearest_neighbours": [{"element": "O", "count": 5, "mean_charge": -1.38, "in_the_perfect_crystal": -1.35}]}, "+2": {"guest": 3.29, "atom_that_it_replaces": 2.69, "nearest_neighbours": [{"element": "O", "count": 4, "mean_charge": -1.53, "in_the_perfect_crystal": -1.34}]}, "0": {"guest": 3.28, "atom_that_it_replaces": 2.69, "nearest_neighbours": [{"element": "O", "count": 4, "mean_charge": -1.53, "in_the_perfect_crystal": -1.33}]}, "−1": {"guest": 2.51, "atom_that_it_replaces": 2.69, "nearest_neighbours": [{"element": "O", "count": 3, "mean_charge": -1.52, "in_the_perfect_crystal": -1.32}]}, "−2": {"guest": 1.9, "atom_that_it_replaces": 2.69, "nearest_neighbours": [{"element": "O", "count": 3, "mean_charge": -1.49, "in_the_perfect_crystal": -1.32}]}}}, "second_code": {"method": "Our DFT code repeated the stable states in r²SCAN as single points on VASP's structures and spins, with its own PAW files and its own energies of the elements. It then searched each for a lower electronic state, with the spin free and the atoms held. The structures, the band edges, any change in a larger supercell and any hydrogen-like estimate are taken from the first calculation, so those aren't checked.", "levels_above_valence_band": {"(0/−1)": {"VASP_eV": 4.62, "dft_eV": 4.63, "difference_as_percent_of_the_gap": 0.1}, "(−1/−2)": {"VASP_eV": 4.88, "dft_eV": 4.89, "difference_as_percent_of_the_gap": 0.2}}, "formation_energy_from_the_elements_in_mid_gap": {"VASP_eV": 4.69, "dft_eV": 4.65, "difference_as_percent": -0.9}, "search_by_charge": {"+4": "It found no state more than 0.05 eV lower.", "+3": "It found no state more than 0.05 eV lower.", "+2": "It found no state more than 0.05 eV lower.", "0": "It found no state more than 0.05 eV lower.", "−1": "It found no state more than 0.05 eV lower.", "−2": "It found no state more than 0.05 eV lower."}}, "g0w0": {"method": "Our DFT code ran G₀W₀ from r²SCAN, without spin–orbit coupling, on the host's own cell, with a k-mesh of 3×3×3, and on the defect's closed shells, with the supercell's 72 sites and one k-point. A closed shell's quasiparticle gives the level with the atoms held, and our own code corrects that for the cell's size, taking its charge as a point. VASP's energy of the relaxation that follows is added where an electron leaves, and subtracted where one arrives. A level that takes several electrons at once is the mean of its steps. These levels weren't converged in the cell's size or checked against measurements, and a d or f level can depend strongly on the functional from which G₀W₀ starts.", "host's_gap_eV": 5.5, "levels": {"(−1/−2)": {"r²SCAN's_level_as_percent_of_HSE06's_gap": 94, "G₀W₀'s_level_above_its_valence_band_eV": 5.06, "as_percent_of_its_gap": 92, "steps": [{"from_charge": -2, "to_charge": -1, "G₀W₀'s_level_with_the_atoms_held_eV": 3.99, "r²SCAN's_relaxation_energy_eV": 1.05, "change_in_a_larger_supercell_eV": 0.02}]}}}}, "HSE06": {"method": {"name": "HSE06 supercell at one k-point, with the atoms relaxed from where r²SCAN left them after a search in PBEsol, and corrected for its size, with r²SCAN's changes of energy in a larger supercell of 144 atoms", "program": "Our DFT code, after the semilocal runs in VASP 6.6.1, with our own scripts for the search, the relaxations and the size correction", "known_error": "As it's run here, against 18 measured levels of s and p elements on a site (13 in Si or Ge), this method was 0.08 eV off on average, or 9% of the gap (36% at worst), and mostly too high, where guessing mid-gap is 32% off. That passed our mark. The tests of the method as it's run here weren't blind: the calculation, and our rules for which values count, were refined after results on those cases had been seen, though nothing was fitted to them."}, "values": {"host_band_gap_eV": 5.29, "stable_charges": null, "transition_levels": [{"charges": "+4/+2", "above_valence_band_eV": null, "below_conduction_band_eV": null}, {"charges": "+2/0", "above_valence_band_eV": null, "below_conduction_band_eV": null}, {"charges": "0/-1", "above_valence_band_eV": 4.72, "below_conduction_band_eV": 0.57}, {"charges": "-1/-2", "above_valence_band_eV": 4.86, "below_conduction_band_eV": 0.42}]}}, "DD-RSH-CAM": {"method": {"name": "DD-RSH-CAM supercell at one k-point, with the atoms relaxed from where r²SCAN left them after a search in PBEsol, and corrected for its size, with r²SCAN's changes of energy in a larger supercell of 144 atoms", "program": "Our DFT code, after the semilocal runs in VASP 6.6.1, with our own scripts for the search, the relaxations and the size correction", "known_error": "As it's run here, against 16 measured levels of s and p elements on a site (13 in Si or Ge), this method was 0.10 eV off on average, or 10% of the gap (42% at worst), and mostly too high, where guessing mid-gap is 31% off. That passed our mark. It gave no value for 2 more. The tests of the method as it's run here weren't blind: the calculation, and our rules for which values count, were refined after results on those cases had been seen, though nothing was fitted to them."}, "values": {"host_band_gap_eV": 6.33, "stable_charges": null, "transition_levels": [{"charges": "+3/+2", "above_valence_band_eV": null, "below_conduction_band_eV": null}, {"charges": "+2/0", "above_valence_band_eV": null, "below_conduction_band_eV": null}, {"charges": "0/-1", "above_valence_band_eV": 5.37, "below_conduction_band_eV": 0.96}, {"charges": "-1/-2", "above_valence_band_eV": 5.57, "below_conduction_band_eV": 0.75}]}}}, "agreement": "This defect has no settled list of stable charges in HSE06 or DD-RSH-CAM, so the functionals aren't compared on those, or on whether it has donor or acceptor levels. Of the levels that can be compared, (−1/−2) differs most: r²SCAN, HSE06 and DD-RSH-CAM put it 94%, 92% and 88% of the way up their gaps, and differ by 6% of the gap. Levels that aren't settled in HSE06 and DD-RSH-CAM are left out of this comparison, and may differ more. These results aren't independent: the hybrids start from r²SCAN's structures and spins, or from each other's, and try no other charge, and r²SCAN takes HSE06's band edges.", "formation_energy_from_the_elements_in_mid_gap": {"about": "The guest comes from its element at 0 K, and any atom that it replaces returns to its own, so no compound limits their chemical potentials. The Fermi level is in the middle of HSE06's gap, and each method has its own lowest charge there. The elements have r²SCAN's structures and magnetic orders in each method, but for weak moments and moves worth under 0.05 eV, and any change that r²SCAN found in a larger supercell is added in each. Unless it's noted otherwise, the r²SCAN and rev-vdW-DF2 values are VASP's, shifted by our DFT code's difference from it on single points in r²SCAN. The HSE06 value comes from the same code and supercells as its levels, with no dispersion forces. The rev-vdW-DF2 value comes from single points in VASP on r²SCAN's structures and spins, at each charge within 0.5 eV of the lowest in r²SCAN. HSE06's and rev-vdW-DF2's formation energies haven't been checked against measurements. HSE06's value rests on elemental Zr, and a hybrid is poorly suited to a metal with partly filled d bands.", "r²SCAN": {"program": "VASP, shifted towards our DFT code", "charge": 0, "energy_eV": 4.65}, "HSE06": {"program": "our DFT code", "charge": 0, "energy_eV": 4.59, "by_charge_with_fermi_level_at_valence_band_top_eV": {"0": 4.59, "−1": 9.31, "−2": 14.17}}, "rev-vdW-DF2": {"program": "VASP, shifted towards our DFT code", "charge": 0, "energy_eV": 4.47}, "agreement": {"on_the_sign": "they agree", "spread_eV": 0.18, "spread_as_percent_of_the_mean_size": 4}}, "explaining_quantities": {"about": "These are for the first supercell, and the charges that came out stable, except those whose energy is only an estimate. Each functional relaxes from the last one's structure, and stops once it's predicted to gain under 8 meV more (16 in r²SCAN, after its first step), so distances may be a few hundredths of an Å off its own minimum, or still the last one's. One k-point can split bonds that should be equal, by as much as 6% for a soft centre in a narrow gap, and so a splitting of that size doesn't show a real distortion. A guest's move off its site may be false too. Orbitals are Kohn–Sham ones at the supercell's one k-point, which misses the band edges, and count from that functional's own valence-band top with no correction for the cell's charge, so they aren't transition levels. The nearest atoms needn't all be bonded.", "host_band_edges_on_r²SCAN's_structure_with_the_mean_potentials_aligned": {"r²SCAN": {"valence_band_top_eV": 0.0, "conduction_band_bottom_eV": 4.15}, "HSE06": {"valence_band_top_eV": -0.7, "conduction_band_bottom_eV": 4.51}}, "host_static_permittivity_in_r²SCAN_principal_values": [16.5, 21.0, 22.8], "r²SCAN": {"moments_and_shares": "within VASP's atomic spheres", "nearest_atoms_of_the_replaced_atom_Å": {"O": [2.06, 2.07, 2.15, 2.16, 2.17, 2.26, 2.26]}, "by_charge": {"+4": {"is_settled": false, "nearest_atoms_Å": {"O": [1.68, 1.75, 1.75, 1.78, 1.79, 2.5], "Zr": [3.08]}, "guest_off_its_site_Å": 0.56, "largest_move_of_a_host_atom_Å": 1.43, "the_cell's_moment_μB": 0, "highest_filled_orbital": {"eV": -0.12, "percent_on_the_guest": 0}, "lowest_empty_orbital": {"eV": 3.63, "percent_on_the_guest": 0}}, "+3": {"is_settled": false, "nearest_atoms_Å": {"O": [1.71, 1.73, 1.73, 1.74, 1.85, 2.76], "Zr": [3.13]}, "guest_off_its_site_Å": 0.45, "largest_move_of_a_host_atom_Å": 1.28, "the_cell's_moment_μB": 1, "moment_on_the_guest_μB": -0.01, "highest_filled_orbital": {"eV": -0.12, "percent_on_the_guest": 0}, "lowest_empty_orbital": {"eV": 1.12, "percent_on_the_guest": 0}}, "+2": {"is_settled": false, "nearest_atoms_Å": {"O": [1.66, 1.69, 1.7, 1.72, 2.55, 2.71], "Zr": [3.33]}, "guest_off_its_site_Å": 0.22, "largest_move_of_a_host_atom_Å": 1.28, "the_cell's_moment_μB": 0, "highest_filled_orbital": {"eV": -0.06, "percent_on_the_guest": 0}, "lowest_empty_orbital": {"eV": 3.78, "percent_on_the_guest": 0}}, "0": {"nearest_atoms_Å": {"O": [1.65, 1.66, 1.7, 1.73, 2.74, 2.84, 2.94]}, "guest_off_its_site_Å": 0.54, "largest_move_of_a_host_atom_Å": 0.63, "the_cell's_moment_μB": 0, "highest_filled_orbital": {"eV": -0.02, "percent_on_the_guest": 0}, "lowest_empty_orbital": {"eV": 4.35, "percent_on_the_guest": 0}}, "-1": {"nearest_atoms_Å": {"O": [1.68, 1.68, 1.71, 2.64, 2.71, 2.72, 2.85]}, "guest_off_its_site_Å": 0.59, "largest_move_of_a_host_atom_Å": 0.22, "the_cell's_moment_μB": 1, "moment_on_the_guest_μB": 0.35, "highest_filled_orbital": {"eV": 2.46, "percent_on_the_guest": 42}, "lowest_empty_orbital": {"eV": 4.31, "percent_on_the_guest": 9}}, "-2": {"nearest_atoms_Å": {"O": [1.76, 1.77, 1.83, 2.74, 2.74, 2.76, 2.82]}, "guest_off_its_site_Å": 0.49, "largest_move_of_a_host_atom_Å": 0.32, "the_cell's_moment_μB": 0, "highest_filled_orbital": {"eV": 3.3, "percent_on_the_guest": 44}, "lowest_empty_orbital": {"eV": 4.36, "percent_on_the_guest": 0}}}}, "HSE06": {"moments_and_shares": "Hirshfeld's and Voronoi's, in our DFT code", "nearest_atoms_of_the_replaced_atom_Å": {"O": [2.06, 2.06, 2.15, 2.15, 2.17, 2.26, 2.27]}, "by_charge": {"+4": {"is_settled": false, "nearest_atoms_Å": {"O": [1.68, 1.73, 1.74, 1.77, 1.78, 2.5], "Zr": [3.07]}, "guest_off_its_site_Å": 0.58, "largest_move_of_a_host_atom_Å": 1.46, "the_cell's_moment_μB": 0, "highest_filled_orbital": {"eV": -0.08, "percent_on_the_guest": 0}, "lowest_empty_orbital": {"eV": 5.16, "percent_on_the_guest": 0}}, "+2": {"is_settled": false, "nearest_atoms_Å": {"O": [1.65, 1.68, 1.69, 1.7, 2.59, 2.78], "Zr": [3.32]}, "guest_off_its_site_Å": 0.21, "largest_move_of_a_host_atom_Å": 1.29, "the_cell's_moment_μB": 0, "highest_filled_orbital": {"eV": -0.08, "percent_on_the_guest": 0}, "lowest_empty_orbital": {"eV": 5.43, "percent_on_the_guest": 0}}, "0": {"is_settled": false, "nearest_atoms_Å": {"O": [1.64, 1.65, 1.69, 1.72, 2.81, 2.87, 2.96]}, "guest_off_its_site_Å": 0.55, "largest_move_of_a_host_atom_Å": 0.67, "the_cell's_moment_μB": 0, "highest_filled_orbital": {"eV": -0.04, "percent_on_the_guest": 0}, "lowest_empty_orbital": {"eV": 5.5, "percent_on_the_guest": 0}}, "-1": {"is_settled": false, "nearest_atoms_Å": {"O": [1.66, 1.67, 1.69, 2.69, 2.81, 2.82, 2.89]}, "guest_off_its_site_Å": 0.64, "largest_move_of_a_host_atom_Å": 0.24, "the_cell's_moment_μB": 1, "moment_on_the_guest_μB": 0.56, "highest_filled_orbital": {"eV": 2.75, "percent_on_the_guest": 49}, "lowest_empty_orbital": {"eV": 5.38, "percent_on_the_guest": 23}}, "-2": {"is_settled": false, "nearest_atoms_Å": {"O": [1.76, 1.77, 1.82, 2.78, 2.81, 2.84, 2.85]}, "guest_off_its_site_Å": 0.51, "largest_move_of_a_host_atom_Å": 0.35, "the_cell's_moment_μB": 0, "highest_filled_orbital": {"eV": 3.62, "percent_on_the_guest": 50}, "lowest_empty_orbital": {"eV": 5.5, "percent_on_the_guest": 0}}}}, "DD-RSH-CAM": {"moments_and_shares": "Hirshfeld's and Voronoi's, in our DFT code", "nearest_atoms_of_the_replaced_atom_Å": {"O": [2.05, 2.07, 2.14, 2.14, 2.16, 2.27, 2.29]}, "by_charge": {"+4": {"is_settled": false, "nearest_atoms_Å": {"O": [1.67, 1.72, 1.73, 1.77, 1.78, 2.51], "Zr": [3.06]}, "guest_off_its_site_Å": 0.59, "largest_move_of_a_host_atom_Å": 1.47, "the_cell's_moment_μB": 0, "highest_filled_orbital": {"eV": -0.1, "percent_on_the_guest": 0}, "lowest_empty_orbital": {"eV": 6.23, "percent_on_the_guest": 0}}, "+3": {"is_settled": false, "nearest_atoms_Å": {"O": [1.68, 1.69, 1.7, 1.77, 1.81, 2.91], "Zr": [3.07]}, "guest_off_its_site_Å": 0.53, "largest_move_of_a_host_atom_Å": 1.28, "the_cell's_moment_μB": 1, "moment_on_the_guest_μB": 0.01, "highest_filled_orbital": {"eV": -0.11, "percent_on_the_guest": 0}, "lowest_empty_orbital": {"eV": 4.29, "percent_on_the_guest": 1}}, "+2": {"is_settled": false, "nearest_atoms_Å": {"O": [1.63, 1.67, 1.67, 1.68, 2.62, 2.83], "Zr": [3.32]}, "guest_off_its_site_Å": 0.2, "largest_move_of_a_host_atom_Å": 1.27, "the_cell's_moment_μB": 0, "highest_filled_orbital": {"eV": -0.07, "percent_on_the_guest": 0}, "lowest_empty_orbital": {"eV": 6.54, "percent_on_the_guest": 0}}, "0": {"is_settled": false, "nearest_atoms_Å": {"O": [1.63, 1.64, 1.67, 1.7, 2.88, 2.91, 2.98]}, "guest_off_its_site_Å": 0.57, "largest_move_of_a_host_atom_Å": 0.71, "the_cell's_moment_μB": 0, "highest_filled_orbital": {"eV": -0.04, "percent_on_the_guest": 0}, "lowest_empty_orbital": {"eV": 6.53, "percent_on_the_guest": 0}}, "-1": {"is_settled": false, "nearest_atoms_Å": {"O": [1.64, 1.65, 1.67, 2.73, 2.9, 2.91], "Zr": [2.9]}, "guest_off_its_site_Å": 0.69, "largest_move_of_a_host_atom_Å": 0.26, "the_cell's_moment_μB": 1, "moment_on_the_guest_μB": 0.57, "highest_filled_orbital": {"eV": 3.04, "percent_on_the_guest": 52}, "lowest_empty_orbital": {"eV": 6.45, "percent_on_the_guest": 20}}, "-2": {"is_settled": false, "nearest_atoms_Å": {"O": [1.75, 1.76, 1.8, 2.8, 2.87, 2.88, 2.9]}, "guest_off_its_site_Å": 0.54, "largest_move_of_a_host_atom_Å": 0.38, "the_cell's_moment_μB": 0, "highest_filled_orbital": {"eV": 3.98, "percent_on_the_guest": 53}, "lowest_empty_orbital": {"eV": 6.54, "percent_on_the_guest": 0}}}}}, "structure": {"host": {"relaxed_in": "r²SCAN", "relaxed_by": "our DFT code", "cell": {"a": 5.153, "b": 5.225, "c": 5.33, "beta": 99.41}, "sites": [["Zr", "4e", 0.2239, 0.0421, 0.2903], ["O", "4e", 0.0504, 0.7427, 0.5221], ["O", "4e", 0.4311, 0.167, 0.6554]], "starting_structure": "a measured one from the Crystallography Open Database"}, "defect_in_r²SCAN": {"supercell_vectors_Å": [[6.014, -5.225, -5.27], [6.014, 5.225, -5.27], [3.43, 0.0, 10.51]], "the_16_nearest_atoms_from_the_guest_by_charge_Å": {"+4, not settled": [["O", 1.34, 0.99, -0.26], ["O", -1.02, 0.75, 1.21], ["O", -0.43, -1.44, -0.9], ["O", 0.78, -1.0, 1.25], ["O", -0.88, 0.86, -1.29], ["O", -0.39, -1.83, 1.66], ["Zr", 0.7, 1.93, -2.29], ["Zr", -2.0, 2.39, -0.09], ["Zr", -1.55, -0.69, -2.71], ["O", -3.02, -1.42, 0.78], ["Zr", -1.92, -2.9, -0.1], ["O", 1.92, 0.44, -2.98], ["Zr", -0.17, 2.04, 2.94], ["Zr", -2.37, -0.76, 2.61], ["O", 2.38, -2.09, -1.75], ["O", 0.82, 0.2, 3.56]], "+3, not settled": [["O", 1.26, 1.11, -0.32], ["O", -1.02, 0.73, 1.19], ["O", -0.48, -1.42, -0.87], ["O", 1.24, -0.74, 0.98], ["O", -0.93, 0.88, -1.33], ["O", -1.02, -1.95, 1.67], ["Zr", 0.61, 1.98, -2.35], ["Zr", -2.08, 2.4, -0.14], ["Zr", -1.64, -0.64, -2.72], ["Zr", -2.02, -2.83, -0.02], ["O", 1.82, 0.48, -3.03], ["O", 2.29, -2.05, -1.81], ["Zr", -0.28, 2.06, 2.91], ["O", 0.74, 0.26, 3.51], ["Zr", -2.46, -0.76, 2.55], ["O", -3.28, -1.37, 0.71]], "+2, not settled": [["O", 1.23, -0.87, 0.7], ["O", 0.91, 1.29, -0.6], ["O", -0.76, -1.12, -1.03], ["O", -1.11, 0.84, 1.02], ["O", -1.43, 1.25, -1.7], ["O", -1.39, -1.78, 1.51], ["Zr", 0.24, 2.14, -2.53], ["O", 1.95, -1.86, -2.03], ["O", 0.42, 0.45, 3.32], ["Zr", 2.33, -0.48, 2.48], ["Zr", -2.35, -2.59, -0.21], ["Zr", -2.36, 2.57, -0.36], ["Zr", -1.98, -0.38, -2.89], ["Zr", -0.63, 2.24, 2.75], ["O", 1.5, 0.68, -3.24], ["Zr", 2.7, 2.51, -0.25]], "0": [["O", 1.28, -1.0, 0.27], ["O", 0.57, 1.38, -0.73], ["O", -1.03, -0.93, -0.99], ["O", 0.1, 0.58, 1.63], ["O", -1.74, -1.59, 1.4], ["O", -2.29, 1.26, 1.11], ["O", -1.83, 1.4, -1.82], ["Zr", 1.98, -0.37, 2.27], ["O", 1.67, -1.89, -2.28], ["O", 3.03, 1.19, 1.02], ["Zr", -0.13, 2.26, -2.64], ["Zr", -1.0, 2.19, 2.58], ["O", 0.75, -1.84, 2.98], ["Zr", 2.45, -2.59, -0.4], ["O", 1.11, 0.75, -3.33], ["Zr", 2.37, 2.67, -0.37]], "-1": [["O", 1.24, -1.13, 0.07], ["O", 0.63, 1.29, -0.87], ["O", 0.26, 0.53, 1.61], ["O", -2.23, 1.05, 0.94], ["O", -1.71, -1.79, 1.1], ["O", -1.24, -1.71, -1.71], ["O", -1.78, 1.02, -1.97], ["Zr", 2.03, -0.6, 2.06], ["O", 3.05, 0.98, 0.79], ["Zr", -1.02, 2.02, 2.44], ["Zr", -0.14, 2.0, -2.82], ["O", 0.77, -2.08, 2.71], ["Zr", 2.39, 2.48, -0.61], ["Zr", -2.72, 2.38, -0.59], ["O", 1.64, -2.13, -2.53], ["Zr", 2.37, -2.79, -0.62]], "-2": [["O", 0.76, 1.36, -0.82], ["O", 1.4, -1.07, 0.13], ["O", 0.35, 0.6, 1.69], ["O", -2.25, 1.13, 1.07], ["O", -1.23, -1.75, -1.72], ["O", -1.71, -1.81, 1.19], ["O", -1.74, 1.07, -1.95], ["Zr", 2.07, -0.55, 2.1], ["Zr", -0.94, 2.02, 2.51], ["Zr", -0.05, 2.01, -2.74], ["O", 3.15, 1.02, 0.86], ["O", 0.83, -2.05, 2.77], ["Zr", 2.46, 2.51, -0.55], ["Zr", -2.64, 2.4, -0.52], ["O", 1.71, -2.1, -2.47], ["Zr", 2.44, -2.73, -0.55]]}}}, "notes": {"on all the methods": ["Charges from +4 to −2 were calculated, in a supercell of 72 atoms whose images lie 9.6 Å apart. There, at one mean-value k-point, away from Γ, VASP relaxed 177 defect structures with PBEsol, and then, with r²SCAN, the best at each charge that the defect held. A relaxation stops, often at its first step in the second functional, once it is predicted to gain under 4 meV more in the first or 8 meV in the second (16 after its first step), and that gain is counted. One that runs out of steps may have up to 50 meV left. The size correction (after Kumagai and Oba) uses a static permittivity of 17 to 23 by axis. Of the structures in PBEsol, 76 began from random distortions, at charges of +4, +3, +2, +1, 0, −1 and −2, and 31 of these came to no usable end. Where PBEsol left other forms near the best there, the lowest few were relaxed in r²SCAN too. Last, 16 in PBEsol began from the best structure of a nearby charge. That stage, with its finds carried to nearby charges, lowered the first supercell's own state by 0.05 eV at +2 and 0.09 eV at 0. Since the first supercell's size can decide between close structures, four more of them, at charges of +2, 0 and −1, were relaxed in r²SCAN in a larger one too. No clearly lower state came of that.", "An electron that might trap itself beside it wasn't sought.", "Only the nearest neighbours are listed, so longer bonds may be left out.", "Every value leaves out spin–orbit coupling, which in r²SCAN hardly changes the host's gap.", "The host was relaxed with its symmetry kept. On a coarser k-mesh that both codes took, VASP's gap with the supercell's PAW files differs from our DFT code's in HSE06 by +0.003 eV (+0.1%), and in DD-RSH-CAM by +0.014 eV (+0.2%).", "DD-RSH-CAM's share of exact exchange comes from the electronic permittivity in r²SCAN, and wasn't made self-consistent. Fitted to the screening in the random-phase approximation on r²SCAN's bands, its inverse range is 1.47 Å⁻¹.", "The search can still miss a lower structure. In 91 settled defects of a random sample, twelve further random starting structures at each charge that they held lowered the least energy at some Fermi level by over 0.1 eV in 11, in r²SCAN's first supercell. The median of those falls was 0.4 eV (17% of the gap), and the largest 1.9 eV. Counting unstable charges too, 27 of 424 states fell by over 0.1 eV. This record's values include no such further random structures.", "At a charge of +2 and 0, the stage with random starts replaced the search's earlier state, for a gain of under 0.5 eV. That earlier state may not have gone on to any larger supercell or hybrid, where it could be the lower. ", "To scale any error here, 0.1 eV is 1.9% of this crystal's gap in HSE06. The tests and other runs of ours that the methods' notes cite mostly used earlier builds of the programs."], "on r²SCAN": ["Aligned by the mean electrostatic potential, HSE06's valence-band top lies 0.70 eV below r²SCAN's, and its conduction-band bottom 0.36 eV above r²SCAN's, whose gap is 4.15 eV with the supercell's settings. Unless it is said below, a deep level stays put while those edges move, so its depth changes by that edge's shift.", "With r²SCAN, VASP also relaxed the states that are stable or nearly so in a larger supercell, of 144 atoms whose images lie 12.5 Å apart, and corrected them likewise. That changed their energies by +0.35 eV at +4, +0.26 eV at +3, +0.19 eV at +2, 0.00 eV at +1, +0.06 eV at +1 with the hole trapped, +0.11 eV at 0, +0.04 eV at −1 and +0.06 eV at −2. The results include those changes, while the structures and the relaxation that follows a capture are the first cell's. Any other charge takes the change of the nearest one that was repeated without a trapped carrier. Counting from the valence-band top, the first cell alone gave (+4/+3) at 0.72 eV; (+3/+2) at 0.72 eV; (+2/0) at 1.09 eV; (0/−1) at 4.69 eV; (−1/−2) at 4.86 eV. Not all of that is settled. A still larger cell might move the formation energy by up to as much again, either way.", "At a charge of 0, it has 4 O at 1.65 to 1.73 Å, where Zr had 7 O at 2.05 to 2.27 Å (of which 3 O are now 2.74 to 2.94 Å away), and lies 0.5 Å off the site. At a charge of −1, with one unpaired electron and 54% of the atoms' spin on one Si, it has 3 O at 1.68 to 1.71 Å, where Zr had 7 O at 2.05 to 2.27 Å (of which 4 O are now 2.64 to 2.85 Å away), and lies 0.6 Å off the site. At a charge of +2, it has 4 O at 1.66 to 1.72 Å, where Zr had 7 O at 2.05 to 2.27 Å (of which 3 O are now 2.55 to 3.38 Å away), and one O atom has moved 1.3 Å away from the defect's site, and two O have formed a bond of 1.49 Å. At a charge of −2, it has 3 O at 1.76 to 1.83 Å, where Zr had 7 O at 2.05 to 2.27 Å (of which 4 O are now 2.74 to 2.82 Å away), and lies 0.5 Å off the site. At a charge of +3, with one unpaired electron and 65% of the atoms' spin on one O, it has 5 O at 1.71 to 1.85 Å, where Zr had 7 O at 2.05 to 2.27 Å (of which 2 O are now 2.76 to 3.59 Å away), and lies 0.5 Å off the site, and 2 O atoms have moved 1.0 to 1.3 Å off their sites, and two O have formed a bond of 1.49 Å.", "The following capture's numbers are only for information, and aren't settled, since the energy of one of its two charges isn't. At a charge of +1 the defect can capture an electron from the conduction-band bottom, which frees 4.27 eV. The atoms then move, by 2.7 amu^½ Å in mass-weighted distance, and give 1.28 eV to phonons, so the emission peaks at 2.99 eV. Of that relaxation, 0.29 eV is the correction for the cell's size, mostly for the ions' polarisation beyond it. The motion and its forces are only those within the cell. By the forces that set off that motion, the phonons' mean energy is 58 meV, and so the Huang–Rhys factor is 22. That makes the band 0.64 eV wide at half its height in the cold, and 0.72 eV at 300 K. The two states' parabolas cross 1.7 eV up, which is the classical barrier to capture without light. Any error in HSE06's gap passes into these energies. This capture is at the level (+1/0), 0.93 eV above the valence-band top and 4.27 eV below the conduction-band bottom. That isn't among the levels above, since the state at a charge of +1 misses being stable by 0.11 eV where it comes nearest. In that state the hole traps itself. It is shared by two O, which close from 2.60 to 2.26 Å and hold 50% and 33% of its orbital.", "At a charge of +2, but for the move of the valence-band top to HSE06's, holes are bound hardly more deeply than a lone one is in the perfect crystal, if at all. So that charge isn't counted. But it may be real, since it has a new bond between the host's own O atoms, which in r²SCAN came out 1.07 eV lower than the lowest that we found in the perfect crystal. Whether a charge more positive than 0 is stable isn't known, since that turns on an energy that this method can't give.", "These numbers aren't settled, and are only for information. With the Fermi level at the valence-band top, the formation energy came out at −0.66 eV at a charge of +4, −0.04 eV at +3, 0.62 eV at +2 and 1.77 eV at +1. Counted from the valence-band top, the runs put the level (+4/+3) at 0.62 eV, the level (+3/+2) at 0.65 eV and the level (+2/0) at 1.05 eV.", "O₂ is taken as no richer than at 1000 K and 1 bar, and all else is at 0 K.", "The level (−1/−2) lies inside r²SCAN's own conduction band, and would leave the gap if it moved with that edge to HSE06's. HSE06 often makes so wide a gap too narrow, by a few tenths of an eV or, in the widest, by over 2 eV, so levels may lie further from one edge or both than is given, and one just inside the true gap may be missed. The edges' error also passes into the formation energies of charged states, and of those with a shallow or localised carrier.", "The chemical potentials rest on energies at 0 K in r²SCAN, by our DFT code, of the elements, the host and any competing phases, each relaxed within its symmetry and searched for lower magnetic states in small cells. Those phases were picked from lists of known and predicted crystals by earlier calculations and learned potentials' estimates, so one may have been missed. Unmeasured cells that seem to be only the host with a little of the guest weren't counted.", "The formation energy depends only on the difference between the two chemical potentials, and other pairs may give the same.", "Between the charges +4 and +3 this Si's Bader charge changes by only 0.01 e, so the carriers that make that difference probably lie mostly on the host's atoms.", "Between the charges +3 and +2 this Si's Bader charge changes by only 0.02 e, so the carriers that make that difference probably lie mostly on the host's atoms.", "Between the charges +2 and 0 this Si's Bader charge changes by only 0.01 e, so the carriers that make that difference probably lie mostly on the host's atoms.", "This Si has no valence electron left to give once the defect's charge is 0, so at +2 the further holes are on the host's atoms."], "on HSE06": ["Our DFT code then relaxed the perfect cell and eight of the defect's structures in HSE06, on the same lattice. The perfect cell's atoms moved by up to 0.01 Å, which gained 0.04 eV, and the defect's structures were given the same moves beforehand. The valence-band top and the gap of 5.29 eV are HSE06's by our DFT code for the crystal's own cell, whose atoms were relaxed likewise, but on a k-mesh and with its symmetry kept. That widened the gap by 0.08 eV.", "The study in r²SCAN has these doubts. At a charge of +2, but for the move of the valence-band top to HSE06's, holes are bound hardly more deeply than a lone one is in the perfect crystal, if at all. So that charge isn't counted. But it may be real, since it has a new bond between the host's own O atoms, which in r²SCAN came out 1.07 eV lower than the lowest that we found in the perfect crystal. Whether a charge more positive than 0 is stable isn't known, since that turns on an energy that this method can't give. The hybrid started only from its structures, so a level beside a charge of +2 isn't settled here either.", "At each structure's end our DFT code searched for a lower electronic state, with the net spin free. The atoms were held in that search, so it can miss a state that is lower only once they have moved. For the states that count it found none more than 0.03 eV lower.", "With r²SCAN, VASP also relaxed the states that are stable or nearly so in a larger supercell, of 144 atoms whose images lie 12.5 Å apart, and corrected them likewise. That changed their energies by +0.35 eV at +4, +0.26 eV at +3, +0.19 eV at +2, +0.06 eV at +1, +0.11 eV at 0, +0.04 eV at −1 and +0.06 eV at −2. HSE06 wasn't run in that cell, and its energies at those charges are given the same changes. Any other charge takes the change of the nearest one that was repeated without a trapped carrier. Where its own hole is spread and not trapped, that state takes the change of the one without it.", "As the Fermi level rises through the gap, the defect's charge seems to go from +4 to +2, then 0, then −1, then −2. (+4/+2) isn't settled, and came out 0.77 eV above the valence-band top and 4.52 eV below the conduction-band bottom. It takes more than one electron at once (negative U), and there the charge +3 lies 0.14 eV higher. (+2/0) isn't settled, and came out 1.20 eV above the valence-band top and 4.09 eV below the conduction-band bottom. It takes more than one electron at once (negative U), and there the charge +1 lies 0.38 eV higher. (0/−1) lies 4.72 eV above the valence-band top and 0.57 eV below the conduction-band bottom. (−1/−2) lies 4.86 eV above the valence-band top and 0.42 eV below the conduction-band bottom.", "Counting from the valence-band top, the study from r²SCAN's energies, in HSE06's gap of 5.21 eV on r²SCAN's structure, has (+4/+3) at 0.62 eV; (+3/+2) at 0.65 eV; (+2/0) at 1.05 eV; (0/−1) at 4.62 eV; (−1/−2) at 4.88 eV. Not all of that study's levels are settled.", "At a charge of 0, it has 4 O at 1.64 to 1.72 Å, where Zr had 7 O at 2.05 to 2.27 Å (of which 3 O are now 2.81 to 2.96 Å away), and lies 0.5 Å off the site. At a charge of −1, with one unpaired electron and 56% of the atoms' spin on one Si, it has 3 O at 1.66 to 1.69 Å, where Zr had 7 O at 2.05 to 2.27 Å (of which 4 O are now 2.69 to 2.89 Å away), and lies 0.6 Å off the site. At a charge of +2, it has 4 O at 1.65 to 1.70 Å, where Zr had 7 O at 2.05 to 2.27 Å (of which 3 O are now 2.59 to 3.38 Å away), and one O atom has moved 1.3 Å away from the defect's site, and two O have formed a bond of 1.44 Å. At a charge of −2, it has 3 O at 1.76 to 1.82 Å, where Zr had 7 O at 2.05 to 2.27 Å (of which 4 O are now 2.78 to 2.85 Å away), and lies 0.5 Å off the site. At a charge of +4, it has 5 O at 1.68 to 1.78 Å, where Zr had 7 O at 2.05 to 2.27 Å (of which 2 O are now 2.50 to 3.67 Å away), and lies 0.6 Å off the site, and 2 O atoms have moved 1.3 to 1.5 Å off their sites, and two O have formed a bond of 1.44 Å.", "The defect's own relaxation in HSE06 gained 0.09 eV at +4, 0.08 eV at +3, 0.08 eV at +2, 0.04 eV at +1, 0.03 eV at 0, 0.05 eV at −1 and 0.03 eV at −2.", "The following capture's numbers are only for information, and aren't settled, since one of its two states isn't counted as stable. At a charge of +2 the defect can capture an electron from the conduction-band bottom, which frees 3.71 eV. Its luminescence isn't settled, since with the atoms held the charge of +1 didn't stay on the defect, so these numbers are only for information. The atoms then rearrange, by 9.5 amu^½ Å in mass-weighted distance, and give 3.57 eV to phonons, so the emission peaks at 0.14 eV. Of that relaxation, 0.21 eV is the correction for the cell's size, mostly for the ions' polarisation beyond it. The motion and its forces are only those within the cell. An atom moves by 1.5 Å or more, even to the nearest copy of the final structure. Any error in HSE06's gap passes into these energies. So this capture's relaxation may include a step from one well to another, which one pair of parabolas doesn't describe, and no phonon energy, Huang–Rhys factor, barrier or width is given. This capture is at the level (+2/+1), 1.58 eV above the valence-band top and 3.71 eV below the conduction-band bottom. That isn't among the levels above, since the state at a charge of +1 misses being stable by 0.38 eV where it comes nearest. In that state, with one unpaired electron and 89% of the atoms' spin on two O, it has 4 O at 1.64 to 1.69 Å, where Zr had 7 O at 2.05 to 2.27 Å (of which 3 O are now 2.80 to 2.85 Å away), and lies 0.6 Å off the site, and one O atom has moved 0.9 Å towards the defect's site.", "The charge −1 is stable by only 0.07 eV, which is within this method's error, so it may not be stable at all. HSE06 often makes so wide a gap too narrow, by a few tenths of an eV or, in the widest, by over 2 eV, so levels may lie further from one edge or both than is given, and one just inside the true gap may be missed.", "At a charge of +4 or +2, some of the holes are in a bond between the host's own O atoms. In HSE06 the lowest such bond that we found in the perfect crystal, calculated likewise, has its own level (+2/0) 0.67 eV above the valence-band top. The perfect crystal wasn't tried with several such bonds, which may attract each other, so a level at which a second one forms may still be the host's.", "This Si has no valence electron left to give once the defect's charge is 0, so at +2 and +4 the further holes are on the host's atoms."], "on DD-RSH-CAM": ["Our DFT code then relaxed the perfect cell and eight of the defect's structures in DD-RSH-CAM, on the same lattice. The perfect cell's atoms moved by up to 0.06 Å, which gained 0.17 eV, and the defect's structures were given the same moves beforehand. The valence-band top and the gap of 6.33 eV are DD-RSH-CAM's by our DFT code for the crystal's own cell, whose atoms were relaxed likewise, but on a k-mesh and with its symmetry kept. That widened the gap by 0.17 eV. DD-RSH-CAM's share of exact exchange falls from 100% at short range to 21% at long range, which is the inverse of the crystal's electronic permittivity, and is half way between at 0.3 Å. Where a band edge is made of d levels whose shell isn't full, DD-RSH-CAM's gap can be far too wide: by 1 to 3 eV in the monoxides from MnO to NiO (Liu et al., 2020, J. Phys.: Condens. Matter 32, 015502). In our tests it is 0.7 eV too wide in TiO₂, whose shell is empty, and in LiCoO₂, whose cobalt has no moment, it is 6.5 eV where HSE06 gives 4.2.", "The study in r²SCAN has these doubts. At a charge of +2, but for the move of the valence-band top to HSE06's, holes are bound hardly more deeply than a lone one is in the perfect crystal, if at all. So that charge isn't counted. But it may be real, since it has a new bond between the host's own O atoms, which in r²SCAN came out 1.07 eV lower than the lowest that we found in the perfect crystal. Whether a charge more positive than 0 is stable isn't known, since that turns on an energy that this method can't give. The hybrid started only from its structures, so a level beside a charge of +2 isn't settled here either.", "At a charge of +4, some of the holes are in a bond between the host's own O atoms. In DD-RSH-CAM the lowest such bond that we found in the perfect crystal, calculated likewise, has its own level (+2/0) 1.36 eV above the valence-band top. The defect's state in DD-RSH-CAM lies only 0.13 eV lower than it would with such holes in such bonds far away, so they are taken as the host's, and that method counts no charge from +4 up. Whether a charge more positive than +3 is stable isn't known.", "At each structure's end our DFT code searched for a lower electronic state, with the net spin free. The atoms were held in that search, so it can miss a state that is lower only once they have moved. For the states that count it found none more than 0.03 eV lower.", "With r²SCAN, VASP also relaxed the states that are stable or nearly so in a larger supercell, of 144 atoms whose images lie 12.5 Å apart, and corrected them likewise. That changed their energies by +0.35 eV at +4, +0.26 eV at +3, +0.19 eV at +2, +0.06 eV at +1, +0.11 eV at 0, +0.04 eV at −1 and +0.06 eV at −2. DD-RSH-CAM wasn't run in that cell, and its energies at those charges are given the same changes. Any other charge takes the change of the nearest one that was repeated without a trapped carrier. Where its own hole is spread and not trapped, that state takes the change of the one without it.", "As the Fermi level rises through the gap, the defect's charge seems to go from +4 to +3, then +2, then 0, then −1, then −2. (+4/+3) isn't settled, and came out 1.38 eV above the valence-band top and 4.95 eV below the conduction-band bottom. (+3/+2) isn't settled, and came out 1.47 eV above the valence-band top and 4.85 eV below the conduction-band bottom. (+2/0) isn't settled, and came out 1.93 eV above the valence-band top and 4.40 eV below the conduction-band bottom. It takes more than one electron at once (negative U), and there the charge +1 lies 0.31 eV higher. (0/−1) lies 5.37 eV above the valence-band top and 0.96 eV below the conduction-band bottom. (−1/−2) lies 5.57 eV above the valence-band top and 0.75 eV below the conduction-band bottom.", "Counting from the valence-band top, the study from r²SCAN's energies, in HSE06's gap of 5.2 eV, has (+4/+3) at 0.62 eV; (+3/+2) at 0.65 eV; (+2/0) at 1.05 eV; (0/−1) at 4.62 eV; (−1/−2) at 4.88 eV. That puts (+4/+3) 4.59 eV, (+3/+2) 4.55 eV, (+2/0) 4.16 eV, (0/−1) 0.58 eV and (−1/−2) 0.33 eV below HSE06's conduction-band bottom. Not all of that study's levels are settled.", "At a charge of 0, it has 4 O at 1.63 to 1.70 Å, where Zr had 7 O at 2.05 to 2.30 Å (of which 3 O are now 2.88 to 2.98 Å away), and lies 0.6 Å off the site, and one O atom has moved 0.7 Å towards the defect's site. At a charge of −1, with one unpaired electron and 57% of the atoms' spin on one Si, it has 3 O at 1.64 to 1.67 Å, where Zr had 7 O at 2.05 to 2.30 Å (of which 4 O are now 2.73 to 2.92 Å away), and lies 0.7 Å off the site. At a charge of +2, it has 4 O at 1.63 to 1.68 Å, where Zr had 7 O at 2.05 to 2.30 Å (of which 3 O are now 2.62 to 3.33 Å away), and one O atom has moved 1.3 Å away from the defect's site, and two O have formed a bond of 1.42 Å. At a charge of −2, it has 3 O at 1.75 to 1.80 Å, where Zr had 7 O at 2.05 to 2.30 Å (of which 4 O are now 2.80 to 2.90 Å away), and lies 0.5 Å off the site. At a charge of +3, with one unpaired electron and 83% of the atoms' spin on one O, it has 5 O at 1.68 to 1.81 Å, where Zr had 7 O at 2.05 to 2.30 Å (of which 2 O are now 2.91 to 3.61 Å away), and lies 0.5 Å off the site, and 2 O atoms have moved 1.0 to 1.3 Å off their sites, and two O have formed a bond of 1.43 Å.", "The defect's own relaxation in DD-RSH-CAM gained 0.18 eV at +4, 0.20 eV at +3, 0.20 eV at +2, 0.11 eV at +1, 0.09 eV at 0, 0.11 eV at −1 and 0.09 eV at −2.", "The following capture's numbers are only for information, and aren't settled, since one of its two states isn't counted as stable. At a charge of +2 the defect can capture an electron from the conduction-band bottom, which frees 4.09 eV. Its luminescence isn't settled, since with the atoms held the charge of +1 didn't stay on the defect, so these numbers are only for information. The atoms then rearrange, by 9.8 amu^½ Å in mass-weighted distance, and give 3.75 eV to phonons, so the emission peaks at 0.34 eV. Of that relaxation, 0.19 eV is the correction for the cell's size, mostly for the ions' polarisation beyond it. The motion and its forces are only those within the cell. An atom moves by 1.5 Å or more, even to the nearest copy of the final structure. Any error in DD-RSH-CAM's gap passes into these energies. So this capture's relaxation may include a step from one well to another, which one pair of parabolas doesn't describe, and no phonon energy, Huang–Rhys factor, barrier or width is given. This capture is at the level (+2/+1), 2.24 eV above the valence-band top and 4.09 eV below the conduction-band bottom. That isn't among the levels above, since the state at a charge of +1 misses being stable by 0.31 eV where it comes nearest. In that state, with one unpaired electron and 65% of the atoms' spin on one O, it has 4 O at 1.63 to 1.68 Å, where Zr had 7 O at 2.05 to 2.30 Å (of which 3 O are now 2.86 to 2.92 Å away), and lies 0.6 Å off the site, and one O atom has moved 0.9 Å towards the defect's site.", "The charge −1 is stable by only 0.10 eV, which is within this method's error, so it may not be stable at all.", "The search can miss holes that are trapped on separate anions, and the hybrid was given a further start for them only where its notes say so, on one choice of atoms. So a state with several holes may lie lower than any here, by some tenths of an eV or more, which would move or add levels on the valence band's side.", "At a charge of +3 or +2, some of the holes are in a bond between the host's own O atoms. In DD-RSH-CAM the lowest such bond that we found in the perfect crystal, calculated likewise, has its own level (+2/0) 1.36 eV above the valence-band top.", "This Si has no valence electron left to give once the defect's charge is 0, so at +2 the further holes are on the host's atoms."]}, "run_times": ["HSE06 single point, with a search for lower states, in our DFT code (72 atoms): 295 s on 8 vCPUs (AMD EPYC).", "HSE06 relaxation, with a search for lower states, in our DFT code (72 atoms): 188 s on 8 vCPUs (AMD EPYC).", "HSE06 band edges of the host in our DFT code (12 atoms): 12 s on 16 vCPUs (AMD EPYC).", "HSE06 relaxation of the host's own cell in our DFT code (12 atoms): 41 s on 8 vCPUs (AMD EPYC).", "HSE06 band edges of the host in our DFT code (12 atoms): 31 s on 8 vCPUs (Intel Xeon).", "HSE06 relaxation, with a search for lower states, in our DFT code, 8 runs (72 atoms): 15 to 25 s each on one H200.", "DD-RSH-CAM single point, with a search for lower states, in our DFT code (72 atoms): 439 s on 8 vCPUs (AMD EPYC).", "DD-RSH-CAM relaxation, with a search for lower states, in our DFT code (72 atoms): 479 s on 8 vCPUs (AMD EPYC).", "DD-RSH-CAM band edges of the host in our DFT code (12 atoms): 20 s on 16 vCPUs (AMD EPYC).", "DD-RSH-CAM relaxation of the host's own cell in our DFT code (12 atoms): 230 s on 8 vCPUs (Intel Xeon).", "DD-RSH-CAM band edges of the host in our DFT code (12 atoms): 51 s on 8 vCPUs (AMD EPYC).", "DD-RSH-CAM relaxation, with a search for lower states, in our DFT code, 8 runs (72 atoms): 24 to 53 s each on one H200.", "HSE06 single point, with a search for lower states, in our DFT code (72 atoms): 17 s on one H200.", "DD-RSH-CAM single point, with a search for lower states, in our DFT code (72 atoms): 53 s on one H200.", "HSE06 single point of a reference in our DFT code, 2 runs (2 atoms): 11 to 41 s each on 8 vCPUs (AMD EPYC).", "r²SCAN single point, with a search for lower states, in our DFT code, 7 runs (72 atoms): 33 to 74 s each on 8 vCPUs (AMD EPYC).", "r²SCAN single point of a reference in our DFT code, 2 runs (2 atoms): 3 to 8 s each on 8 vCPUs (AMD EPYC).", "G₀W₀ of the host in our DFT code (12 atoms): 22 s on 16 vCPUs (AMD EPYC).", "G₀W₀ of a doped supercell in our DFT code, 2 runs (72 atoms): 50 to 53 s each on 16 vCPUs (AMD EPYC)."]}